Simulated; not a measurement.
{"formula": "Mg3MnO4", "space_group": "Cmmm", "property": "Bader charges", "method": {"name": "r²SCAN+U (U = 1.7 eV on Mn), with Bader's analysis of the density", "program": "our DFT code", "known_error": "In our tests on over 100 crystals, our DFT code's and VASP's mean charges of an element differed by 0.01 e in the median, and by about 0.3 e at most, in perchlorates, where our DFT code's match a calculation with all the electrons."}, "notes": ["A Bader charge is not an oxidation state: in a salt it's usually smaller, and in an alloy it also counts how the atoms share the space.", "Our own script averages the atoms' charges, and gives any maximum of the density on a bond between two like atoms of a non-metal or metalloid to those atoms.", "The remaining notes are on the crystal's structure and ground state.", "In our tests on oxides of divalent Mn or Ni, the gap in r²SCAN with a U was mostly too narrow, by up to 1.8 eV.", "r²SCAN+U can choose the wrong magnetic order, or give one to a crystal that really has none."], "values": {"mean_charges_e": {"Mg": 1.75, "Mn": 1.46, "O": -1.68}, "mean_basin_volumes_Å3": {"Mg": 4.5, "Mn": 9.2, "O": 13.8}}, "structure": {"cell": {"a": 6.057, "b": 8.551, "c": 3.013}, "sites": [["Mg", "2a", 0, 0, 0], ["Mg", "4f", 0.25, 0.25, 0.5], ["Mn", "2b", 0.5, 0, 0], ["O", "4h", 0.239, 0, 0.5], ["O", "4i", 0, 0.2453, 0]], "relaxed_in": "r²SCAN+U (U = 1.7 eV on Mn)", "starting_structure": "a calculated one from the Alexandria database"}, "ground_state": {"method": "r²SCAN+U", "program": "our DFT code", "energy_above_hull_meV_per_atom": 21, "magnetic_order": "antiferromagnetic"}, "run_times": {"this_property": ["Our DFT code, r²SCAN+U single point with Bader charges (16 atoms, 216 k-points, spin-polarised): 14 s on 16 vCPUs (AMD EPYC)."]}}